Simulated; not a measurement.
{"material": "Si₀.₅₉₃₇₅Ge₀.₃₁₂₅Sn₀.₀₉₃₇₅/Ge on Si₀.₂₅Ge₀.₇₅(110)", "family": "junctions of silicon, germanium and tin", "design": {"substrate": "Si0.25Ge0.75", "face": "110", "first": "Si0.59375Ge0.3125Sn0.09375", "second": "Ge"}, "junction": "Si₀.₅₉₃₇₅Ge₀.₃₁₂₅Sn₀.₀₉₃₇₅/Ge on Si₀.₂₅Ge₀.₇₅(110)", "substrate": "Si0.25Ge0.75", "face": "110", "method": "VASP. Each layer is strained to the substrate's lattice and relaxed in r²SCAN+rVV10. Its band edges are HSE06's, plus the shift that spin–orbit coupling gives the valence edge in r²SCAN. A superlattice of the two, relaxed in r²SCAN, lines them up. An alloy's conduction edge is the centre of its lowest unfolded valley. Its valence edge comes from the centre of its cell's three top levels, split again by the standard three-band formula, with its parents' calculated splitting under this strain and the cell's own strength of spin–orbit coupling.", "check_against_measurements": {"summary": "Against 19 measured junctions on (001), the barrier for holes missed by 0.10 eV on average, which passed narrowly. Most were measured by only one laboratory each, 17 have pure silicon as one side, and only three differ in tin, by up to 10%. The four barriers for electrons all join silicon to alloys with at most 35% germanium, so those in germanium-rich or tin alloys are unchecked, as are junctions of germanium with its tin alloys, the (110) face and the gaps.", "properties": {"barrier for holes": {"bar": "met", "least_change_taken_as_resolved": "0.2 eV"}, "barrier for electrons": {"bar": "missed, with only four measured junctions against the six needed, though those were 0.05 eV off on average", "least_change_taken_as_resolved": "0.2 eV"}}}, "limits": "The atoms are at rest and the interfaces abrupt. Each layer is taken as coherent and uniform, whether or not it could be grown so. This method's gaps are mostly too small, by up to about 0.3 eV in cubic III–V compounds, 0.5 in cubic II–VI ones and 0.9 in ZnO, so it can close a narrow gap that is really open. Against the centre of the top levels in cells of 256 atoms, in r²SCAN without spin–orbit coupling, an alloy's valence edge was mostly within 0.04 eV, but up to 0.12 too low in alloys of very unlike anions, whose highest, partly localised level lay up to 0.18 above it. The small cell also mixes the valleys, so the conduction edge can lie 0.3 eV above the cell's lowest level, and is then uncertain by about 0.1.", "definition": "A barrier is the step in energy that a carrier meets in passing from the first layer into the second, as the mean of the superlattice's two interfaces. For electrons it is the second layer's conduction edge less the first's, and for holes the first layer's valence edge less the second's.", "barriers_eV": {"HSE06": {"electrons": 0.189, "holes": -0.38}, "HSE06 with spin–orbit coupling": {"electrons": 0.189, "holes": -0.404}}, "alignment_as_calculated": "of type II, with electrons in the first layer and holes in the second, whose edges lie 0.46 eV apart, though its smaller barrier is near enough to zero for the method's error to change the type", "first_layer": {"material": "Si0.59375Ge0.3125Sn0.09375", "cell": "one special quasirandom structure of 32 atoms", "unstrained_a_by_Vegards_law_A": 5.603, "mean_strain_in_plane_percent": -0.12, "strain_along_growth_axis_percent": -0.07, "mean_tensile_stress_in_plane_GPa": -0.1, "mean_bond_lengths_A": {"Ge–Ge": 2.448, "Ge–Sn": 2.577, "Si–Ge": 2.412, "Si–Si": 2.365, "Si–Sn": 2.536}, "band_gap_eV": {"HSE06": 0.93, "HSE06 with spin–orbit coupling": 0.861}, "HSE06_valleys_above_conduction_edge_eV": {"Δ": [0.07, 0.07, 0.0], "X": [0.16, 0.17, 0.08], "L": [0.49, 0.49, 0.45, 0.51], "Γ": [1.44]}, "splitting_of_top_two_valence_bands_from_its_parents_under_this_strain_eV": 0.011, "small_cells_own_highest_level_above_the_valence_edge_eV": 0.016, "structure_before_relaxing": {"cell_A": [[7.914, 0.0, 0.0], [0.0, 11.192, 0.0], [0.0, 0.0, 7.93]], "symbols": ["Si", "Si", "Ge", "Si", "Sn", "Si", "Si", "Si", "Si", "Si", "Ge", "Si", "Si", "Si", "Ge", "Ge", "Si", "Ge", "Si", "Si", "Si", "Ge", "Si", "Ge", "Si", "Ge", "Ge", "Sn", "Si", "Sn", "Si", "Ge"], "positions_A": [[0.0, 0.0, 0.991], [0.0, 1.399, 2.974], [1.978, 2.798, 2.974], [1.978, 4.197, 0.991], [0.0, 0.0, 4.956], [0.0, 1.399, 6.939], [1.978, 2.798, 6.939], [1.978, 4.197, 4.956], [0.0, 5.596, 0.991], [0.0, 6.995, 2.974], [1.978, 8.394, 2.974], [1.978, 9.793, 0.991], [0.0, 5.596, 4.956], [0.0, 6.995, 6.939], [1.978, 8.394, 6.939], [1.978, 9.793, 4.956], [3.957, 0.0, 0.991], [3.957, 1.399, 2.974], [5.935, 2.798, 2.974], [5.935, 4.197, 0.991], [3.957, 0.0, 4.956], [3.957, 1.399, 6.939], [5.935, 2.798, 6.939], [5.935, 4.197, 4.956], [3.957, 5.596, 0.991], [3.957, 6.995, 2.974], [5.935, 8.394, 2.974], [5.935, 9.793, 0.991], [3.957, 5.596, 4.956], [3.957, 6.995, 6.939], [5.935, 8.394, 6.939], [5.935, 9.793, 4.956]]}, "structure_after_relaxing": {"cell_A": [[7.914, 0.0, 0.0], [0.0, 11.192, 0.0], [0.0, 0.0, 7.918]], "symbols": ["Si", "Si", "Ge", "Si", "Sn", "Si", "Si", "Si", "Si", "Si", "Ge", "Si", "Si", "Si", "Ge", "Ge", "Si", "Ge", "Si", "Si", "Si", "Ge", "Si", "Ge", "Si", "Ge", "Ge", "Sn", "Si", "Sn", "Si", "Ge"], "positions_A": [[0.109, 0.147, 0.995], [-0.008, 1.518, 2.861], [1.951, 2.854, 2.967], [1.971, 4.216, 0.978], [-0.012, 0.089, 4.942], [0.022, 1.55, 7.034], [1.969, 2.876, 6.934], [1.953, 4.189, 4.962], [-0.004, 5.586, 0.984], [0.021, 6.917, 2.977], [1.96, 8.369, 2.922], [1.948, 9.872, 1.006], [0.045, 5.59, 4.954], [0.005, 6.951, 6.918], [1.881, 8.452, 6.981], [2.055, 9.761, 4.935], [3.849, 0.061, 0.984], [3.962, 1.41, 2.977], [5.959, 2.806, 2.919], [5.943, 4.191, 1.005], [3.963, -0.005, 4.958], [3.934, 1.439, 6.923], [5.945, 2.828, 6.978], [5.968, 4.162, 4.934], [3.961, 5.454, 1.073], [3.927, 6.884, 2.961], [5.945, 8.251, 3.029], [5.966, 9.83, 0.977], [3.921, 5.458, 4.872], [3.959, 6.923, 6.943], [6.044, 8.335, 6.855], [5.856, 9.723, 4.956]]}}, "second_layer": {"material": "Ge", "cell": "four atoms", "unstrained_a_by_Vegards_law_A": 5.65, "mean_strain_in_plane_percent": -0.96, "strain_along_growth_axis_percent": 0.44, "mean_tensile_stress_in_plane_GPa": -1.8, "mean_bond_lengths_A": {"Ge–Ge": 2.435}, "band_gap_eV": {"HSE06": 0.739, "HSE06 with spin–orbit coupling": 0.646}, "HSE06_valleys_above_conduction_edge_eV": {"L": [0.16, 0.16, -0.0, -0.0], "Δ": [0.27, 0.27, 0.18], "Γ": [0.26], "X": [0.47, 0.47, 0.29]}, "r2SCAN_splitting_of_top_two_valence_bands_eV": 0.071, "structure_before_relaxing": {"cell_A": [[3.957, 0.0, 0.0], [0.0, 5.596, 0.0], [0.0, 0.0, 4.018]], "symbols": ["Ge", "Ge", "Ge", "Ge"], "positions_A": [[0.0, 0.0, 1.005], [0.0, 1.399, 3.014], [1.978, 2.798, 3.014], [1.978, 4.197, 1.005]]}, "structure_after_relaxing": {"cell_A": [[3.957, 0.0, 0.0], [0.0, 5.596, 0.0], [0.0, 0.0, 4.013]], "symbols": ["Ge", "Ge", "Ge", "Ge"], "positions_A": [[0.0, 0.005, 1.003], [-0.0, 1.394, 3.01], [1.978, 2.803, 3.01], [1.978, 4.192, 1.003]]}}, "superlattice_before_relaxing": {"cell_A": [[7.914, 0.0, 0.0], [0.0, 11.192, 0.0], [0.0, 0.0, 31.888]], "symbols": ["Si", "Si", "Ge", "Si", "Sn", "Si", "Si", "Si", "Si", "Si", "Ge", "Si", "Si", "Si", "Ge", "Ge", "Si", "Ge", "Si", "Si", "Si", "Ge", "Si", "Ge", "Si", "Ge", "Ge", "Sn", "Si", "Sn", "Si", "Ge", "Si", "Si", "Ge", "Si", "Sn", "Si", "Si", "Si", "Si", "Si", "Ge", "Si", "Si", "Si", "Ge", "Ge", "Si", "Ge", "Si", "Si", "Si", "Ge", "Si", "Ge", "Si", "Ge", "Ge", "Sn", "Si", "Sn", "Si", "Ge", "Ge", "Ge", "Ge", "Ge", "Ge", "Ge", "Ge", "Ge", "Ge", "Ge", "Ge", "Ge", "Ge", "Ge", "Ge", "Ge", "Ge", "Ge", "Ge", "Ge", "Ge", "Ge", "Ge", "Ge", "Ge", "Ge", "Ge", "Ge", "Ge", "Ge", "Ge", "Ge", "Ge", "Ge", "Ge", "Ge", "Ge", "Ge", "Ge", "Ge", "Ge", "Ge", "Ge", "Ge", "Ge", "Ge", "Ge", "Ge", "Ge", "Ge", "Ge", "Ge", "Ge", "Ge", "Ge", "Ge", "Ge", "Ge", "Ge", "Ge", "Ge", "Ge", "Ge", "Ge"], "positions_A": [[0.109, 0.147, 0.995], [7.906, 1.518, 2.861], [1.951, 2.854, 2.967], [1.971, 4.216, 0.978], [7.902, 0.089, 4.942], [0.022, 1.55, 7.034], [1.969, 2.876, 6.934], [1.953, 4.189, 4.962], [7.91, 5.586, 0.984], [0.021, 6.917, 2.977], [1.96, 8.369, 2.922], [1.948, 9.872, 1.006], [0.045, 5.59, 4.954], [0.005, 6.951, 6.918], [1.881, 8.452, 6.981], [2.055, 9.761, 4.935], [3.849, 0.061, 0.984], [3.962, 1.41, 2.977], [5.959, 2.806, 2.919], [5.943, 4.191, 1.005], [3.963, 11.187, 4.958], [3.934, 1.439, 6.923], [5.945, 2.828, 6.978], [5.968, 4.162, 4.934], [3.961, 5.454, 1.073], [3.927, 6.884, 2.961], [5.945, 8.251, 3.029], [5.966, 9.83, 0.977], [3.921, 5.458, 4.872], [3.959, 6.923, 6.943], [6.044, 8.335, 6.855], [5.856, 9.723, 4.956], [0.109, 0.147, 8.913], [7.906, 1.518, 10.779], [1.951, 2.854, 10.885], [1.971, 4.216, 8.897], [7.902, 0.089, 12.86], [0.022, 1.55, 14.953], [1.969, 2.876, 14.852], [1.953, 4.189, 12.881], [7.91, 5.586, 8.902], [0.021, 6.917, 10.895], [1.96, 8.369, 10.84], [1.948, 9.872, 8.924], [0.045, 5.59, 12.872], [0.005, 6.951, 14.836], [1.881, 8.452, 14.9], [2.055, 9.761, 12.854], [3.849, 0.061, 8.902], [3.962, 1.41, 10.895], [5.959, 2.806, 10.838], [5.943, 4.191, 8.923], [3.963, 11.187, 12.876], [3.934, 1.439, 14.841], [5.945, 2.828, 14.896], [5.968, 4.162, 12.853], [3.961, 5.454, 8.992], [3.927, 6.884, 10.88], [5.945, 8.251, 10.947], [5.966, 9.83, 8.896], [3.921, 5.458, 12.791], [3.959, 6.923, 14.861], [6.044, 8.335, 14.773], [5.856, 9.723, 12.874], [0.0, 0.005, 16.84], [0.0, 1.394, 18.846], [1.978, 2.803, 18.846], [1.978, 4.192, 16.84], [0.0, 0.005, 20.853], [0.0, 1.394, 22.859], [1.978, 2.803, 22.859], [1.978, 4.192, 20.853], [0.0, 0.005, 24.865], [0.0, 1.394, 26.872], [1.978, 2.803, 26.872], [1.978, 4.192, 24.865], [0.0, 0.005, 28.878], [0.0, 1.394, 30.885], [1.978, 2.803, 30.885], [1.978, 4.192, 28.878], [0.0, 5.601, 16.84], [0.0, 6.99, 18.846], [1.978, 8.399, 18.846], [1.978, 9.788, 16.84], [0.0, 5.601, 20.853], [0.0, 6.99, 22.859], [1.978, 8.399, 22.859], [1.978, 9.788, 20.853], [0.0, 5.601, 24.865], [0.0, 6.99, 26.872], [1.978, 8.399, 26.872], [1.978, 9.788, 24.865], [0.0, 5.601, 28.878], [0.0, 6.99, 30.885], [1.978, 8.399, 30.885], [1.978, 9.788, 28.878], [3.957, 0.005, 16.84], [3.957, 1.394, 18.846], [5.935, 2.803, 18.846], [5.935, 4.192, 16.84], [3.957, 0.005, 20.853], [3.957, 1.394, 22.859], [5.935, 2.803, 22.859], [5.935, 4.192, 20.853], [3.957, 0.005, 24.865], [3.957, 1.394, 26.872], [5.935, 2.803, 26.872], [5.935, 4.192, 24.865], [3.957, 0.005, 28.878], [3.957, 1.394, 30.885], [5.935, 2.803, 30.885], [5.935, 4.192, 28.878], [3.957, 5.601, 16.84], [3.957, 6.99, 18.846], [5.935, 8.399, 18.846], [5.935, 9.788, 16.84], [3.957, 5.601, 20.853], [3.957, 6.99, 22.859], [5.935, 8.399, 22.859], [5.935, 9.788, 20.853], [3.957, 5.601, 24.865], [3.957, 6.99, 26.872], [5.935, 8.399, 26.872], [5.935, 9.788, 24.865], [3.957, 5.601, 28.878], [3.957, 6.99, 30.885], [5.935, 8.399, 30.885], [5.935, 9.788, 28.878]]}, "superlattice_after_relaxing": {"cell_A": [[7.914, 0.0, 0.0], [0.0, 11.192, 0.0], [0.0, 0.0, 31.888]], "symbols": ["Si", "Si", "Ge", "Si", "Sn", "Si", "Si", "Si", "Si", "Si", "Ge", "Si", "Si", "Si", "Ge", "Ge", "Si", "Ge", "Si", "Si", "Si", "Ge", "Si", "Ge", "Si", "Ge", "Ge", "Sn", "Si", "Sn", "Si", "Ge", "Si", "Si", "Ge", "Si", "Sn", "Si", "Si", "Si", "Si", "Si", "Ge", "Si", "Si", "Si", "Ge", "Ge", "Si", "Ge", "Si", "Si", "Si", "Ge", "Si", "Ge", "Si", "Ge", "Ge", "Sn", "Si", "Sn", "Si", "Ge", "Ge", "Ge", "Ge", "Ge", "Ge", "Ge", "Ge", "Ge", "Ge", "Ge", "Ge", "Ge", "Ge", "Ge", "Ge", "Ge", "Ge", "Ge", "Ge", "Ge", "Ge", "Ge", "Ge", "Ge", "Ge", "Ge", "Ge", "Ge", "Ge", "Ge", "Ge", "Ge", "Ge", "Ge", "Ge", "Ge", "Ge", "Ge", "Ge", "Ge", "Ge", "Ge", "Ge", "Ge", "Ge", "Ge", "Ge", "Ge", "Ge", "Ge", "Ge", "Ge", "Ge", "Ge", "Ge", "Ge", "Ge", "Ge", "Ge", "Ge", "Ge", "Ge", "Ge", "Ge"], "positions_A": [[0.116, 0.076, 0.983], [7.911, 1.538, 2.796], [1.966, 2.873, 2.965], [1.984, 4.255, 0.992], [7.903, 0.116, 4.9], [0.023, 1.55, 7.017], [1.969, 2.876, 6.935], [1.95, 4.19, 4.969], [7.912, 5.57, 1.053], [0.024, 6.921, 3.012], [1.969, 8.357, 2.938], [1.975, 9.835, 1.021], [0.044, 5.591, 4.972], [0.004, 6.96, 6.92], [1.879, 8.46, 6.967], [2.053, 9.777, 4.927], [3.843, 0.055, 1.031], [3.963, 1.421, 2.997], [5.949, 2.822, 2.91], [5.93, 4.231, 1.018], [3.965, 11.195, 4.965], [3.936, 1.443, 6.922], [5.947, 2.829, 6.971], [5.974, 4.158, 4.933], [3.961, 5.55, 0.944], [3.93, 6.875, 2.924], [5.942, 8.242, 3.047], [5.942, 9.817, 0.999], [3.924, 5.447, 4.839], [3.962, 6.932, 6.907], [6.048, 8.349, 6.864], [5.862, 9.736, 4.96], [0.11, 0.148, 8.899], [7.91, 1.528, 10.762], [1.95, 2.873, 10.878], [1.971, 4.227, 8.887], [7.901, 0.091, 12.842], [-0.0, 1.539, 14.943], [1.971, 2.826, 14.822], [1.946, 4.197, 12.888], [7.909, 5.592, 8.89], [0.023, 6.919, 10.875], [1.959, 8.371, 10.818], [1.948, 9.874, 8.908], [0.029, 5.601, 12.846], [-0.023, 6.999, 14.776], [1.887, 8.42, 14.831], [2.057, 9.77, 12.819], [3.845, 0.064, 8.893], [3.96, 1.423, 10.871], [5.96, 2.81, 10.806], [5.943, 4.199, 8.902], [3.966, 11.186, 12.832], [3.956, 1.424, 14.78], [5.941, 2.817, 14.825], [5.968, 4.168, 12.81], [3.962, 5.465, 8.967], [3.925, 6.883, 10.869], [5.946, 8.248, 10.977], [5.963, 9.833, 8.92], [3.927, 5.46, 12.789], [3.984, 6.939, 14.856], [6.034, 8.419, 14.871], [5.854, 9.731, 12.905], [-0.003, 0.08, 16.851], [-0.002, 1.374, 18.902], [1.963, 2.784, 18.842], [1.961, 4.157, 16.821], [-0.0, -0.019, 20.887], [0.0, 1.393, 22.872], [1.978, 2.805, 22.855], [1.984, 4.191, 20.841], [-0.002, 0.005, 24.876], [-0.005, 1.383, 26.886], [1.978, 2.782, 26.876], [1.978, 4.181, 24.874], [0.002, 0.004, 28.895], [0.024, 1.404, 30.895], [1.972, 2.858, 30.916], [1.981, 4.18, 28.87], [-0.004, 5.618, 16.765], [-0.001, 6.981, 18.809], [1.969, 8.41, 18.828], [1.953, 9.824, 16.823], [0.002, 5.599, 20.833], [0.001, 6.979, 22.857], [1.98, 8.391, 22.873], [1.981, 9.773, 20.859], [0.0, 5.597, 24.88], [-0.004, 6.988, 26.896], [1.979, 8.397, 26.895], [1.976, 9.785, 24.881], [0.012, 5.589, 28.908], [0.021, 6.943, 30.949], [1.972, 8.424, 30.951], [1.977, 9.779, 28.912], [3.964, 0.008, 16.79], [3.96, 1.385, 18.821], [5.951, 2.788, 18.851], [5.949, 4.152, 16.824], [3.956, 0.002, 20.843], [3.956, 1.391, 22.859], [5.935, 2.805, 22.865], [5.93, 4.195, 20.851], [3.958, 0.002, 24.873], [3.961, 1.378, 26.897], [5.935, 2.8, 26.905], [5.935, 4.183, 24.887], [3.954, 0.009, 28.927], [3.931, 1.412, 30.947], [5.941, 2.811, 30.96], [5.933, 4.184, 28.925], [3.956, 5.506, 16.979], [3.957, 7.002, 18.883], [5.944, 8.409, 18.828], [5.967, 9.802, 16.814], [3.955, 5.613, 20.883], [3.955, 6.979, 22.893], [5.933, 8.386, 22.854], [5.931, 9.775, 20.85], [3.956, 5.592, 24.892], [3.96, 6.989, 26.888], [5.934, 8.405, 26.85], [5.937, 9.785, 24.847], [3.945, 5.595, 28.885], [3.935, 6.961, 30.9], [5.942, 8.315, 30.794], [5.935, 9.78, 28.857]]}, "run_times": ["r²SCAN+rVV10 relaxation of a strained layer in VASP, 2 runs (4 to 32 atoms): 127 to 1,897 s each on 16 vCPUs (AMD EPYC, Intel Xeon).", "r²SCAN and HSE06 levels of a strained layer in VASP, 2 runs (4 to 32 atoms): 254 to 1,991 s each on 16 vCPUs (AMD EPYC, Intel Xeon).", "r²SCAN levels of a strained layer, without and with spin–orbit coupling, in VASP, 2 runs (4 to 32 atoms): 65 to 457 s each on 16 vCPUs (AMD EPYC).", "r²SCAN relaxation of the superlattice in VASP (128 atoms): 2,304 s on 60 vCPUs (AMD EPYC)."]}